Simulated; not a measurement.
{"material": "Fm-3m NbC(100) on P4₂/mnm MoO₂(001)", "family": "joints between two conductors", "design": {"substrate": "MoO2 P4_2/mnm", "film": "NbC", "fit": 1}, "method": "One abrupt interface between two stoichiometric slabs in vacuum, at 0 K, with the film strained to the substrate. Indices are on the axes of each space group's standard setting. Each crystal was relaxed beforehand in r²SCAN+rVV10 in VASP. The learned potential PET-MAD ranked its faces and endings, and with D3 chose the arrangement, and but for magnetic metals and some other magnets set the film's thinning and inner displacements and each slab's far face, which DFT holds as they are. r²SCAN+rVV10 in our DFT code (PAW, 480 eV, dipole correction) relaxed up to 6 Å on each side of the interface, and the same atoms of each slab alone, for up to three pairs of endings. The values are those of the pair with the highest work of separation less the cost of its two cuts, which is the potential's less what the bare slabs gain in DFT.", "check_against_measurements": {"summary": "The works were compared with published values for 30 pairs. The 6 pairs of solid elements, whose values rest on estimated surface energies, were 0.27 J/m² off (root mean square), but the 24 of a metal on a carbide, nitride or boride, mostly measured as liquid drops and then raised by 28% (the median by which the solid metals' calculated surface energies exceed their liquids' measured surface tensions), were 1.3 J/m² too high on average, and their differences hardly beat predicting none (1.15 against 1.26 J/m²). The work functions of 41 faces, nearly all of elements, were 0.31 eV off, and 0.11 eV too low on average. Works between other compounds, and the distance, are unchecked. About a fifth of the library was added after this comparison: most of its magnets, ordered alloys and semimetals, every crystal of over 24 atoms, and those with Pr, Nd or a noble gas.", "properties": {"work of separation": {"bar": "missed, with an error in a change of 1.18 J/m², against a bar of 0.45 and 1.44 for predicting no change", "least_change_taken_as_resolved": "1.45 J/m²"}, "contact potential": {"bar": "missed, with an error in a change of 0.41 eV, against a bar of 0.30 and 0.82 for predicting no change", "least_change_taken_as_resolved": "0.45 eV"}}}, "warnings": ["MoO₂ is taken to have no magnetic order, and so has no spin here, whether or not r²SCAN would give it a moment.", "Nothing tests how far the two crystals would react in time, or whether this interface could be grown. Other faces, endings or oxygen contents can give very different values."], "substrate": {"formula": "MoO2", "space_group": "P4_2/mnm", "lattice_lengths_A": [4.912, 4.912, 2.706], "face": "(001)", "cells_in_the_ending": 1, "outer_planes_before_relaxing": "MoO₂, MoO₂ at 1.4 Å, MoO₂ at 2.7 Å", "on_the_relaxed_bare_face": "each element's outermost atom lies at a depth of 0.0 Å for O and 0.2 Å for Mo", "bare_work_function_eV": 4.42}, "film": {"formula": "NbC", "space_group": "Fm-3m", "lattice_lengths_A": [4.475, 4.475, 4.475], "face": "(100)", "cells_in_the_ending": 1, "outer_planes_before_relaxing": "NbC, NbC at 2.2 Å", "on_the_relaxed_bare_face": "each element's outermost atom lies at a depth of 0.0 Å for C and 0.2 Å for Nb", "note": "The lattice lengths are the unstrained crystal's, and the bare levels the strained film's.", "bare_work_function_eV": 3.61}, "fit": "5 cells of NbC(100) on 2 of MoO₂(001), with [031] along [110], in 48.3 Å² and 114 atoms; the film is strained by −1.8% and −1.8% in the plane and +0.6% along its normal", "values": {"work_of_separation_J_per_m2": 1.59, "shortest_distance_across_A": 1.97, "contact_potential_eV": -0.81}, "standard_errors": {}, "definitions": {"work_of_separation_J_per_m2": "The energy to part the interface into two relaxed slabs, with the film still strained.", "shortest_distance_across_A": "The shortest distance between an atom of the substrate and one of the film.", "contact_potential_eV": "The film's work function less the substrate's, on the bare faces that join."}, "search": ["the learned potential PET-MAD, with D3's dispersion, relaxed 32 placings, and has a work of separation of 1.48 J/m² for this one", "MoO₂ ends, before relaxing and in one cell of its face, in MoO₂, MoO₂ at 1.4 Å, MoO₂ at 2.7 Å", "NbC ends, before relaxing and in one cell of its face, in NbC, NbC at 2.2 Å"], "other_endings": [], "bonding": "shortest distance across 1.97 Å (C–Mo, the film's atom first); contacts within 1.17 times their covalent radii and 0.7 Å of both atoms' shortest: C–Mo 2.1 per nm² at 1.97 Å, Nb–O 6.2 per nm² at 2.08–2.26 Å, Nb–Mo 2.1 per nm² at 2.72 Å", "structure": {"cell_A": [[4.912, 4.912, 0.0], [-4.912, 4.912, 0.0], [0.0, 0.0, 38.4]], "symbols": "Mo O O Mo O O Mo O O Mo O O Mo O O Mo O O Mo O O Mo O O Mo O O Mo O O Mo O O Mo O O Mo O O Mo O O Mo O O Mo O O Mo O O Mo O O Nb C Nb C Nb C Nb C Nb C Nb C Nb C Nb C Nb C Nb C Nb C Nb C Nb C Nb C Nb C Nb C Nb C Nb C Nb C Nb C Nb C Nb C Nb C Nb C Nb C Nb C Nb C Nb C Nb C Nb C", "substrate_atoms": 54, "positions_from_the_learned_potential_A": [[-0.0, 9.82, 7.27], [-1.31, 8.52, 7.02], [-3.61, 6.22, 7.02], [-2.46, 7.36, 8.38], [-1.09, 6.0, 8.42], [1.09, 3.82, 8.42], [0.0, 9.82, 9.71], [-1.38, 8.45, 9.71], [-3.53, 6.29, 9.71], [-2.46, 7.37, 10.94], [-1.06, 5.97, 11.12], [1.06, 3.85, 11.12], [0.0, 0.0, 12.53], [3.53, 3.53, 12.53], [1.38, 1.38, 12.53], [2.43, 2.44, 13.95], [-1.09, 6.01, 13.83], [1.1, 3.83, 13.82], [-0.04, 9.76, 15.06], [3.47, 3.52, 15.23], [1.28, 1.35, 15.14], [2.3, 2.36, 16.53], [-1.02, 6.0, 16.48], [1.01, 3.97, 16.68], [-0.1, 9.58, 17.88], [-1.39, 8.1, 17.92], [-3.62, 6.14, 17.65], [-0.0, 4.91, 7.27], [-1.31, 3.61, 7.02], [1.31, 6.22, 7.02], [2.45, 7.36, 8.38], [3.82, 6.0, 8.42], [1.09, 8.73, 8.42], [0.0, 4.91, 9.71], [-1.38, 3.53, 9.71], [1.38, 6.29, 9.71], [2.46, 7.37, 10.94], [3.85, 5.97, 11.12], [1.06, 8.76, 11.12], [0.0, 4.91, 12.53], [-1.38, 3.53, 12.53], [1.38, 6.29, 12.53], [-2.42, 2.47, 13.95], [3.81, 5.99, 13.83], [1.09, 8.72, 13.83], [0.05, 4.97, 15.06], [-1.27, 3.56, 15.19], [1.44, 6.29, 15.24], [-2.35, 2.54, 16.48], [3.84, 5.88, 16.63], [1.03, 8.72, 16.5], [0.07, 5.25, 17.95], [-1.56, 3.88, 17.85], [1.59, 6.51, 17.94], [0.97, 8.62, 31.15], [-0.01, 0.76, 31.38], [-0.01, 0.76, 29.01], [0.97, 8.62, 29.07], [0.97, 8.62, 26.81], [-0.01, 0.76, 26.81], [-0.01, 0.75, 24.54], [0.97, 8.62, 24.49], [0.98, 8.6, 22.18], [0.0, 0.76, 22.37], [0.04, 0.86, 20.26], [0.93, 8.66, 19.78], [-0.99, 2.73, 31.15], [-1.97, 4.69, 31.38], [-1.98, 4.69, 29.01], [-0.99, 2.73, 29.07], [-0.99, 2.73, 26.81], [-1.97, 4.69, 26.81], [-1.98, 4.69, 24.53], [-1.0, 2.73, 24.59], [-1.04, 2.77, 22.36], [-1.99, 4.69, 22.2], [-1.99, 4.58, 19.72], [-0.99, 2.69, 20.12], [-0.01, 5.67, 31.15], [-0.99, 7.64, 31.38], [-0.99, 7.64, 29.01], [-0.01, 5.67, 29.07], [-0.01, 5.67, 26.81], [-0.99, 7.64, 26.81], [-0.99, 7.63, 24.49], [-0.02, 5.67, 24.51], [-0.04, 5.69, 22.17], [-0.99, 7.65, 22.25], [-1.07, 7.7, 20.01], [-0.05, 5.65, 19.92], [2.94, 4.69, 31.15], [1.96, 6.66, 31.38], [1.95, 6.66, 29.01], [2.94, 4.69, 29.07], [2.94, 4.69, 26.81], [1.96, 6.66, 26.81], [1.94, 6.66, 24.5], [2.93, 4.69, 24.56], [2.95, 4.71, 22.3], [1.94, 6.65, 22.26], [1.97, 6.6, 20.03], [2.94, 4.73, 19.98], [-2.96, 6.66, 31.15], [0.97, 3.71, 31.38], [0.97, 3.71, 29.01], [-2.96, 6.66, 29.07], [-2.96, 6.66, 26.81], [0.97, 3.71, 26.81], [0.97, 3.71, 24.53], [-2.96, 6.65, 24.59], [-2.91, 6.63, 22.37], [0.96, 3.72, 22.35], [0.98, 3.65, 20.26], [-2.93, 6.66, 20.12]], "relaxed_positions_A": [[-0.0, 9.82, 7.27], [-1.31, 8.52, 7.02], [-3.61, 6.22, 7.02], [-2.46, 7.36, 8.38], [-1.09, 6.0, 8.42], [1.09, 3.82, 8.42], [0.0, 9.82, 9.71], [-1.38, 8.45, 9.71], [-3.53, 6.29, 9.71], [-2.46, 7.37, 10.94], [-1.06, 5.97, 11.12], [1.06, 3.85, 11.12], [0.0, 0.0, 12.53], [3.53, 3.53, 12.53], [1.38, 1.38, 12.53], [2.43, 2.44, 13.95], [-1.08, 6.01, 13.81], [1.09, 3.82, 13.82], [-0.03, 9.77, 15.08], [3.49, 3.54, 15.22], [1.34, 1.34, 15.16], [2.37, 2.42, 16.48], [-1.0, 6.0, 16.45], [1.0, 3.9, 16.57], [-0.06, 9.74, 17.72], [-1.33, 8.2, 17.91], [-3.68, 6.15, 17.66], [-0.0, 4.91, 7.27], [-1.31, 3.61, 7.02], [1.31, 6.22, 7.02], [2.45, 7.36, 8.38], [3.82, 6.0, 8.42], [1.09, 8.73, 8.42], [0.0, 4.91, 9.71], [-1.38, 3.53, 9.71], [1.38, 6.29, 9.71], [2.46, 7.37, 10.94], [3.85, 5.97, 11.12], [1.06, 8.76, 11.12], [0.0, 4.91, 12.53], [-1.38, 3.53, 12.53], [1.38, 6.29, 12.53], [-2.43, 2.46, 13.96], [3.83, 6.0, 13.83], [1.08, 8.72, 13.83], [0.03, 4.95, 15.08], [-1.35, 3.57, 15.21], [1.42, 6.28, 15.23], [-2.42, 2.51, 16.48], [3.8, 5.91, 16.52], [1.02, 8.68, 16.49], [-0.03, 5.14, 18.06], [-1.6, 3.9, 17.97], [1.57, 6.37, 17.97], [0.92, 8.42, 31.22], [-0.06, 0.56, 31.45], [-0.06, 0.56, 29.08], [0.92, 8.42, 29.14], [0.92, 8.42, 26.88], [-0.06, 0.56, 26.88], [-0.05, 0.56, 24.62], [0.92, 8.42, 24.63], [0.93, 8.4, 22.38], [-0.06, 0.56, 22.43], [-0.05, 0.59, 20.35], [0.91, 8.45, 20.0], [-1.04, 2.52, 31.22], [-2.02, 4.49, 31.45], [-2.02, 4.49, 29.08], [-1.04, 2.52, 29.14], [-1.04, 2.52, 26.88], [-2.02, 4.49, 26.88], [-2.02, 4.48, 24.65], [-1.04, 2.52, 24.66], [-1.07, 2.55, 22.43], [-2.02, 4.48, 22.34], [-2.01, 4.43, 19.98], [-1.03, 2.48, 20.19], [-0.06, 5.47, 31.22], [-1.04, 7.43, 31.45], [-1.04, 7.43, 29.08], [-0.06, 5.47, 29.14], [-0.06, 5.47, 26.88], [-1.04, 7.43, 26.88], [-1.04, 7.43, 24.6], [-0.06, 5.47, 24.62], [-0.07, 5.49, 22.26], [-1.03, 7.44, 22.33], [-1.08, 7.51, 20.05], [-0.07, 5.46, 20.01], [2.89, 4.49, 31.22], [1.91, 6.45, 31.45], [1.91, 6.45, 29.08], [2.89, 4.49, 29.14], [2.89, 4.49, 26.88], [1.91, 6.45, 26.88], [1.9, 6.46, 24.63], [2.89, 4.49, 24.65], [2.88, 4.5, 22.41], [1.9, 6.45, 22.36], [1.91, 6.44, 20.03], [2.88, 4.52, 20.18], [-3.0, 6.45, 31.22], [0.93, 3.5, 31.45], [0.92, 3.5, 29.08], [-3.01, 6.45, 29.14], [-3.0, 6.45, 26.88], [0.92, 3.51, 26.88], [0.92, 3.51, 24.6], [-3.01, 6.45, 24.66], [-2.95, 6.42, 22.44], [0.92, 3.51, 22.38], [0.96, 3.43, 20.28], [-2.98, 6.45, 20.2]], "largest_force_eV_per_A": 0.075}, "run_times": ["structure search with the learned potential PET-MAD and D3 (114 atoms): 160 s on 16 vCPUs (Intel Xeon).", "r²SCAN+rVV10 relaxation of a slab in our DFT code, 3 runs (54 to 114 atoms): 24 to 273 s each on 16 vCPUs (AMD EPYC).", "r²SCAN+rVV10 single point of a slab in our DFT code, 3 runs (54 to 114 atoms): 46 to 196 s each on 16 vCPUs (AMD EPYC)."]}